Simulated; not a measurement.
{"formula": "InBF4", "space_group": "Pnma", "property": "refractive index and optical absorption", "method": {"name": "r²SCAN by independent particles, moved to HSE06's gap, without excitons, local fields, phonons or spin–orbit coupling", "program": "dft", "known_error": "In our tests on 54 crystals with direct gaps over 1.2 eV, it missed the refractive index measured below the gap by 3% on average, while Abbe numbers were about a quarter too high, and absorption near the edge was often only half the measured."}, "notes": ["The onsets rest on HSE06's gap, which is too narrow in such halides, and leave out excitons, which lower a real edge and so take back part of that error. In our tests on five, that gap lay from 1.5 eV under the measured edge of absorption to 0.3 above it.", "Coordinates of k are in the reciprocal axes of the conventional cell.", "The remaining notes are on the crystal's structure and ground state.", "The gap of a halide in r²SCAN is typically 25 to 35% too narrow, by our tests."], "structure": {"cell": {"a": 9.054, "b": 5.606, "c": 7.282}, "sites": [["In", "4c", 0.184, 0.25, 0.1697], ["B", "4c", 0.0694, 0.25, 0.6844], ["F", "4c", 0.1858, 0.25, 0.557], ["F", "4c", 0.4333, 0.25, 0.9038], ["F", "8d", 0.0821, 0.0458, 0.7967]], "relaxed_in": "r²SCAN", "starting_structure": "a measured one from the Crystallography Open Database"}, "values": {"refractive_index_at_long_wavelengths": 1.61, "electronic_permittivity": 2.58, "refractive_index_at_589_nm": 1.64, "birefringence_at_long_wavelengths": 0.007, "birefringence_at_589_nm": 0.01, "abbe_number": 27, "onset_of_direct_absorption_at_1_per_μm_eV": 5.51, "onset_above_band_gap_eV": 0.15, "onset_of_direct_absorption_at_10_per_μm_eV": 5.64, "direct_absorption_at_589_nm_per_μm": 0, "efficiency_of_an_ideal_solar_cell_0.5_μm_thick_by_direct_absorption_percent": 0.0}, "ground_state": {"method": "r²SCAN", "program": "dft", "energy_above_hull_meV_per_atom": 0, "magnetic_order": "none"}, "notes_on_the_results": {"notes": ["Every transition is moved up by 0.69 eV, which makes the least direct gap 5.38 eV, as in HSE06. That is also its band gap, to within 0.02 eV.", "The transition across r²SCAN's least direct gap, at the zone-boundary point k = (0, 0.5, 0.5), is weak: its Kane energy 2|p|²/m is 0.05 eV, as a mean over polarisations (0.14 along a, 0.00 along b and 0.00 along c). Several states lie at each end, and the Kane energy is summed over those at one end. The first transition at that point whose mean Kane energy is 1 eV or more lies 0.15 eV higher.", "The polarisations' onsets lie close together: their spread, from where one reaches 1 per μm to where all do, is 0.04 eV.", "Up to 12 eV, the mean ε₂, smoothed, has peaks of 5.2 at 6.3 eV and 1.2 at 9.6 eV."]}, "run_times": {"this_property": ["HSE06 single point with band energies (24 atoms, 18 k-points, bands at 4 k-points): 16 s on 16 vCPUs (AMD EPYC).", "r²SCAN single point with independent-particle optics, 2 runs (24 atoms, 54 k-points): 20 s (1 k-point for the optics, 48 empty bands) and 7.9 min (77 empty bands) on 4 vCPUs (AMD EPYC).", "Together these used 37 vCPU-minutes."]}}